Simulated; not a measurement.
{"formula": "La2MgS4", "space_group": "I-42d", "property": "spin–orbit splittings at the band edges", "method": {"name": "r²SCAN with spin–orbit coupling", "program": "dft", "known_error": "In our tests on 11 semiconductors with no atom heavier than tellurium, r²SCAN's split-off energies were typically 5% under the measured ones (in Carrier and Wei, arXiv:cond-mat/0403409), while its gaps are usually too narrow, and its spin splittings have had only one test against measurement (Sakano et al., arXiv:1205.3005)."}, "notes": ["The bands, and so the gap, were made self-consistent with spin–orbit coupling, with no atom moved.", "Coordinates of k are in the reciprocal axes of the conventional cell.", "The remaining notes are on the crystal's structure and ground state.", "The gap in r²SCAN is typically 20 to 30% too narrow, by our tests."], "caution": "The crystal's structure or ground state is in some doubt; see the notes after the results.", "values": {"r²SCAN_gap_without_the_coupling_eV": 2.52, "r²SCAN_gap_with_the_coupling_eV": 2.47, "valence_top_at": "Γ", "conduction_bottom_at": "near k = (0.02, 0, 0.19)", "valence_split_off_energy_eV": 0.15, "valence_spin_splitting_meV": 0, "valence_spin_splitting_coefficient_α_eV_Å": "under 0.05", "conduction_spin_splitting_meV": 1}, "structure": {"cell": {"a": 8.473, "c": 9.023}, "sites": [["La", "8d", 0.3637, 0.25, 0.125], ["Mg", "4a", 0, 0, 0], ["S", "16e", 0.0673, 0.2044, 0.3103]], "relaxed_in": "r²SCAN", "starting_structure": "a calculated one from the Alexandria database"}, "ground_state": {"method": "r²SCAN", "program": "dft", "energy_above_hull_meV_per_atom": 99, "magnetic_order": "none"}, "notes_on_the_results": {"notes": ["Without the coupling, the valence edge at Γ has three levels within 107 meV. With it, the second pair of levels there lies 52 meV lower than the first, and the third 205 meV lower. That fits one threefold level which the crystal field has split, with a split-off energy of 150 meV, though the levels' orbitals weren't examined.", "Without the coupling, the conduction edge isn't a threefold level that lies clear of the other bands, so it gets no split-off energy.", "Spins at the valence edge: the band's two branches lie within 1 meV of each other. Near Γ they have no splitting that is linear in k, or one with a coefficient under 0.05 eV Å.", "Spins at the conduction edge: the band's two branches lie 1.2 meV apart. The edge lies 0.131 Å⁻¹ from Γ, where time reversal makes them meet, and 43 meV lower than the band there. That is more than the splitting, so the edge has been moved by something else, and no linear coefficient describes it.", "The remaining notes are on the crystal's structure and ground state.", "Another structure of this formula, one from the Materials Project in space group Pnma, lies 31 meV per atom below the crystal."]}, "run_times": {"this_property": ["r²SCAN+SOC single point with band energies (14 atoms, 3×3×3 k-mesh, with a search for the band edges over many further k-points): 58 s on 16 vCPUs (Intel Xeon)."]}}